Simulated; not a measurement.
{"formula": "SnVSbO6", "space_group": "P-31c", "property": "magnetocrystalline anisotropy and orbital moments", "method": {"name": "r²SCAN with spin–orbit coupling, in the projected form, by second variation", "program": "dft", "known_error": "Our tests hardly cover such a crystal, and so don't give its error. r²SCAN has no unique form for spins that can tilt. On 60 random magnets with small cells, in the DFT code but with older PAW data and coarser k-meshes, the spin–orbit part in its multicollinear form, which we trust less, differed from the projected form's by a median of 21%, and had the other sign for 6. In the projected form, second variation came within 10% of self-consistent runs for 56 of the 58 of those that had both."}, "notes": ["These values belong to the calculated collinear order, which may well not be the real one, and another order would have others.", "Spin–orbit coupling is added to the collinear state by second variation. In r²SCAN the spin moments within atomic spheres are V ±1.50 μB. This calculation leaves out the U, so its moments and gap differ from the ground state's. Without spin–orbit coupling, and on a rough k-mesh, the gap is about 0.4 eV.", "The anisotropy is for 0 K, and includes the dipolar energy. We haven't tested the orbital moments against measurements.", "The remaining notes are on the crystal's structure and ground state.", "In our tests on oxides, the gap in r²SCAN with a U missed measured ones by 0.5 eV on average, and was about as often too wide as too narrow.", "r²SCAN+U can choose the wrong magnetic order, or give one to a crystal that really has none."], "caution": "Some of these results are doubtful; see the notes after them.", "values": {"anisotropy_constant_MJ_per_m3": -0.12, "anisotropy_energy_meV_per_magnetic_atom": -0.075, "easy_plane_at_right_angles_to": "c", "direction_is_clear_of_the_known_error": null, "orbital_moments_μB": {"spins along c": {"V": -0.024}, "spins along a": {"V": -0.031}}}, "structure": {"cell": {"a": 5.124, "c": 8.873}, "sites": [["Sn", "2b", 0, 0, 0], ["V", "2c", "1/3", "2/3", 0.25], ["Sb", "2d", "2/3", "1/3", 0.25], ["O", "12i", 0.0036, 0.3424, 0.6301]], "relaxed_in": "r²SCAN+U (U = 1 eV on V)", "starting_structure": "a calculated one from the Alexandria database"}, "ground_state": {"method": "r²SCAN+U", "program": "dft", "energy_above_hull_meV_per_atom": 81, "magnetic_order": "antiferromagnetic"}, "notes_on_the_results": {"notes": ["In the calculated order, spins are opposed in 2/3 of the V–V pairs at 5.12 Å and in 2/3 at 5.33 Å. The real crystal's pattern can be another.", "These values may be far off, even in sign, since it is an insulator whose V has 2 of one spin's d orbitals, and none of the other's, over 80% full.", "The spins come out lying in the plane at right angles to c. Along c they cost 0.075 meV per magnetic atom more, so K = −0.119 MJ/m³. In our tests on insulators semilocal functionals have missed by as much as this K, so which direction is easiest is in some doubt. The order has less symmetry than the crystal, and this is for the domain whose spins are reversed by the shortest step along [110] and kept by that along a.", "In meV per magnetic atom, the energy along a less that along c is made of −0.071 from spin–orbit coupling in second variation and −0.004 from the dipolar fields between the atoms (without a sample's shape). Half the change in each element's spin–orbit energy is Sn +0.007, V −0.081, Sb +0.006, O −0.002. That splits what two elements cause together equally between them, and would add up to the first part if second order were exact.", "Orbital moments are means over a site's atoms, projected on orthogonalised (Löwdin) atomic orbitals, in second variation, and positive where parallel to the atom's spin.", "The dipolar part is summed over the spin density of the run without spin–orbit coupling. It leaves out each atom's field on itself, taking an atom to be all the points that lie nearest to it. With touching spheres as the atoms, it would be −0.006 meV per magnetic atom, in place of −0.004.", "In its projected form, r²SCAN sees the spin density only along the direction that is being tested, so a tilt of the spins away from that direction has no exchange field.", "The finest k-mesh has 360 points, with a smearing of 0.05 eV. The directions are compared by their free energies at that smearing. The PAW data and the cutoff, of 594 eV, are the defaults of the DFT code.", "The remaining notes are on the crystal's structure and ground state.", "Another structure of this formula, one built by analogy with a form of CrSnSbO₆, in space group P4_2nm, lies 81 meV per atom below the crystal."]}, "run_times": {"this_property": ["r²SCAN single point (36 atoms, 45 k-points, spin-polarised): 24 s on 8 vCPUs (Intel Xeon).", "NumPy and SciPy, dipolar sum over the spin density: 18 s on 8 vCPUs (Intel Xeon).", "r²SCAN single point with force-theorem magnetic anisotropy, continued from the converged state (36 atoms, 45 k-points, 360-point k-mesh for the non-self-consistent bands, spin-polarised): 4.9 min on 8 vCPUs (Intel Xeon).", "Together these used 45 vCPU-minutes."]}}